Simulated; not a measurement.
{"formula": "Ca3Zn2P4", "space_group": "C2/m", "property": "orbital make-up of the electronic states", "method": {"name": "r²SCAN, with Löwdin's projections of the states", "program": "our DFT code", "known_error": "In our tests on 61 crystals, our DFT code and VASP agreed within 0.05 eV on a centre and 1 point on a share nine times in ten, but another choice of orbitals often changes a share by 10 to 60% of itself, and typically moves a centre by 0.1 eV, or by 0.3 for an early metal's d and 0.7 for a metal's p."}, "notes": ["Our DFT code projects the states on free atoms' orbitals, made orthogonal by Löwdin's method, and our own script averages over energy, so counts and shares are approximate.", "A shell's centre is the mean energy of the middle 80% of its filled states, over all its element's atoms, and its marks are the means around their 10% and 90% points. Its count includes its share of the bonds, so a formally empty shell has one too.", "In our tests against measurement (in arXiv:1505.05245 and arXiv:2007.11150), r²SCAN put the d states of Zn and Cd 1.6 to 3.2 eV too high.", "Energies are from the Fermi level, and states are counted down to −17 eV. A shell may have gaps between its marks, so its centre is a mean and needn't be a level. Weight in a distant band can pull a mark far out, and the centre too.", "Densities of states are of both spins, and are converged to about 5%, except beside narrow peaks and in dips. Those at the Fermi level are averaged over about 0.1 eV, so beside a steep edge they take in its tail.", "The rest of the states lies in shells that aren't named, such as most elements' outer s, or in no orbital, as between the atoms. Most metals' empty p shells aren't projected on, so their neighbours' counts and shares take in part of that weight.", "The empty d shell of Ca is projected on for the shares, and not for the counts.", "The d shell of Ca is wide enough to take in part of the neighbours' states, so its weight at the Fermi level can be too high."], "caution": "The crystal's structure or ground state is in some doubt; see the notes after the results.", "structure": {"cell": {"a": 15.06, "b": 4.046, "c": 6.514, "beta": 112.95}, "sites": [["Ca", "2a", 0, 0, 0], ["Ca", "4i", 0.1421, 0, 0.571], ["Zn", "4i", 0.3286, 0, 0.0287], ["P", "4i", 0.207, 0, 0.198], ["P", "4i", 0.4933, 0, 0.3223]], "relaxed_in": "r²SCAN", "starting_structure": "a calculated one, made by putting other elements into a structure from the Materials Project or the Crystallography Open Database and relaxing it with the learned potential PET-OMat"}, "values": {"filled_shells": {"Zn 3d": {"electrons_per_atom": 10.0, "centre_eV": -7.69, "lower_mark_eV": -7.9, "upper_mark_eV": -7.4}, "P 3p": {"electrons_per_atom": 4.6, "centre_eV": -3.01, "lower_mark_eV": -5.9, "upper_mark_eV": -1.1}}, "states_at_the_fermi_level_per_eV_per_atom": 0.062, "mean_states_per_eV_per_atom_in_ranges_from_the_fermi_level": {"−1.5 to 0 eV": 0.29, "−0.3 to 0 eV": 0.056, "0 to 0.3 eV": 0.058, "0 to 1.5 eV": 0.15}, "shares_at_the_fermi_level_percent": {"P 3p": 56, "Ca 3d": 30, "Zn 3d": 1, "the rest": 13}, "states_at_the_fermi_level_per_eV_per_atom_of_its_element": {"Ca 3d": 0.056, "Zn 3d": 0.003, "P 3p": 0.078}}, "ground_state": {"method": "r²SCAN", "program": "our DFT code", "energy_above_hull_meV_per_atom": 27, "magnetic_order": "none"}, "notes_on_the_results": {"notes": ["Within 1.5 eV of the Fermi level the density of states, per eV and atom and averaged over about 0.1 eV, is highest (0.61) at −1.35 eV. Within 1.5 eV of the Fermi level it is lowest (0.049) at −0.05 eV.", "The remaining notes are on the crystal's structure and ground state.", "The ground state's bands, in r²SCAN, touch or overlap only slightly, and that functional can close a real gap."]}, "run_times": {"this_property": ["Our DFT code, r²SCAN single point with density of states, 2 runs (9 atoms, 486 k-points, 3,179-point k-mesh for the density of states): 42 to 43 s each on 16 vCPUs (AMD EPYC).", "Of these, the runs added for the analysis of the shells (methods run: r²SCAN) used 11 vCPU-minutes.", "Of these, the runs added for the analysis of the Fermi level (methods run: r²SCAN) used 11 vCPU-minutes.", "A calculation may also rest on runs that weren't added for it."]}}